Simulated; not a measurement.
{"formula": "Rb3BiNp2Se6", "space_group": "C2/m", "property": "a calculation that gave no result", "of": {"calculation": "an absorption spectrum", "settings": {"gap": "HSE06", "wavelength": 589, "thickness": 500}}, "method": {"name": "an absorption spectrum, for the crystal as relaxed in r²SCAN+rVV10", "program": "dft"}, "notes": ["The remaining notes are on the crystal's structure and ground state.", "A partly filled 5f shell has several states in r²SCAN, and a calculation can end in one that is up to 0.1 eV per atom above the lowest, with another gap and another ranking of the magnetic orders.", "The ground state's moments on neptunium are the spins alone, without the orbital moments that spin–orbit coupling brings. The real moments on neptunium, and their order, may be quite different, or they may vanish.", "The ground state leaves out spin–orbit coupling, which may narrow its gap.", "The ground state's two gaps alone don't show whether spin–orbit coupling has inverted the bands.", "With moments on an open 5f shell, the gap in r²SCAN+rVV10 was typically one to two thirds of HSE06's in our tests, both without spin–orbit coupling, which may narrow them.", "With spin–orbit coupling a gap in r²SCAN+rVV10 is usually too narrow, unless the bands are inverted, so it needn't be nearer the real one than the gap without.", "r²SCAN+rVV10 can choose the wrong magnetic order, or give one to a crystal that really has none."], "caution": "The crystal's structure or ground state is in some doubt; see the notes after the results.", "structure": {"cell": {"a": 7.52, "b": 12.932, "c": 8.269, "beta": 107.37}, "sites": [["Rb", "2a", 0, 0, 0], ["Rb", "4g", 0, 0.335, 0], ["Bi", "2d", 0, 0.5, 0.5], ["Np", "4h", 0, 0.1679, 0.5], ["Se", "4i", 0.2339, 0, 0.7023], ["Se", "8j", 0.2353, 0.3328, 0.7031]], "relaxed_in": "r²SCAN+rVV10", "starting_structure": "a calculated one from the Alexandria database"}, "ground_state": {"method": "r²SCAN+rVV10", "program": "dft", "energy_above_hull_meV_per_atom": 0, "magnetic_order": "ferromagnetic", "kind_of_order_is_decided_in_this_method": false}, "notes_on_the_results": {"notes": ["The electrons settled in another state when the spectrum was calculated.", "The remaining notes are on the crystal's structure and ground state.", "The magnetic order is undecided, since the lowest states are too close to rank with confidence.", "The gap depends on the order: in r²SCAN+rVV10 and on the same k-points, another state, with opposed spins and no net moment, has a gap that is 0.22 eV wider."]}, "run_times": {"this_calculation": ["r²SCAN+rVV10 single point with independent-particle optics (12 atoms, 160 k-points, 91 empty bands, k·p interpolation between the k-points, spin-polarised): 28 min on 16 vCPUs (Intel Xeon)."]}}